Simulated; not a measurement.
{"material": "amorphous SiO₂/largely crystalline HfO₂ with an oxide layer of 75% Lu and 25% V", "family": "dipole layers between amorphous silica and largely crystalline hafnia", "design": {"dopant": "Lu", "codopant": "V", "share": 25}, "added_cations_1e14_per_cm2": {"Lu": 5.44, "V": 1.81}, "method": "Learned potentials made this structure. NEP89 quenched the two films, and PET-MAD relaxed them, and then, with every mass set to 25 u, melted the middle of the stack at 5000 K, held it at 3200 K for 4.5 ps, cooled it to 1400 K in 9 ps and then to 100 K, and relaxed it. r²SCAN at 500 eV (PAW, Γ point, dipole correction) then relaxed it for up to 12 steps, towards 0.12 eV/Å. Atoms tagged 0 stayed where the potentials put them, and those tagged 2 moved as one body. The undoped stacks' and crystalline oxides' values were calculated beforehand in the DFT code, with the same PAW files. A threshold shift is the vacuum step of a blank, which is the same stack with a layer of HfO₂, less this stack's.", "check_against_measurements": "This method missed its check: for six elements, differences between mean shifts were 0.32 V off, where 0.25 was allowed and predicting no change gives 0.44. That supports a large change's direction, and not its size. The other quantities are unchecked. No measured shift was compared for Lu. No measured shift was compared for V.", "limits": "There is no silicon channel, gate metal or fixed charge, and the layer was put at the interface by hand. The potentials have no explicit long-range electrostatics. PET-MAD's energies favour large dipoles more than r²SCAN's do, so it probably exaggerates differences between layers. The slab's free faces can set its gap. The melt's height is fixed by an assumed volume for each oxide, which the added thickness mostly repeats.", "note": "This is one small glass. Its step scatters from glass to glass by 0.6 to 1.2 V, depending on the layer, so only the mean of many is a prediction. A state's shares are as the DFT code divides it among the atoms, and another division would give other shares.", "zero_of_the_shifts": "The blank only adds HfO₂ to HfO₂, which should shift nothing, yet its vacuum step lies 0.26 ± 0.05 V from that of the stack with no layer, for an unknown cause. So the zero of these shifts is unsure by about that much, and those from the blank were mostly more negative than the measured ones. This layer's mean shift is negative from the blank and positive from the stack with no layer, so the calculation doesn't show which way it moves a threshold.", "threshold_shift_of_all_cells_V": {"mean": -0.107, "standard_error": 0.081, "cells": 127, "mean_from_the_stack_with_no_layer": 0.166}, "r2SCAN": {"vacuum_step_hafnia_less_silica_eV": -0.716, "slab_gap_eV": 1.875, "highest_filled_state_shares": {"O": 0.96, "Si": 0.0, "Hf": 0.04, "Lu": 0.0, "V": 0.0}, "lowest_empty_state_shares": {"O": 0.27, "Si": 0.0, "Hf": 0.03, "Lu": 0.0, "V": 0.69}, "threshold_shift_V": -0.924, "largest_force_left_eV_per_angstrom": 0.08, "dopants": {"Lu": {"effective_coordination_number": 5.04, "oxygen_bond_angstrom": 2.189, "share_of_its_oxygens_on_Si": 0.44, "share_of_its_oxygens_on_Hf": 0.56}, "V": {"effective_coordination_number": 3.81, "oxygen_bond_angstrom": 1.71, "share_of_its_oxygens_on_Si": 0.38, "share_of_its_oxygens_on_Hf": 0.38}}, "Si_O_Si_bridges": 41, "oxygens_on_one_Si": 14, "O_O_bonds": 0}, "HSE06_on_that_structure": {"vacuum_step_hafnia_less_silica_eV": -0.805, "slab_gap_eV": 3.092}, "structure_from_the_learned_potentials": {"cell_angstrom": [10.5, 10.5, 29.0], "elements": "O O Si O Si O Si O O O O Si O Si O O Si O O O O O O Si O O O O Si O O O Si Si Si O O Si O O Si O Si O O Si Si O O Si O Si Si O Si Si O O O O O O O O O O O Si O O Si Si O O Hf Hf O O O Hf Hf O O O O Hf Hf O Hf O Hf Hf O O O O O O O Hf Hf O O O O O O O O O Hf Hf O O O Hf Hf O O Hf O Hf O O O O Hf O Hf Hf O Hf Hf O O O O O Hf O Hf O O O Lu V O V O O O O O Lu Lu O O O O O Lu O O O Lu Lu", "tags": "0000110011101101010100000011000010000101101100111010111101000110010010101112212211121221222121112122111121111221121212222122211122211222121212211111111111111111111111", "positions_angstrom": [[2.664, 7.051, 7.369], [5.564, 3.476, 7.84], [6.219, 0.589, 6.87], [2.446, 10.055, 8.78], [3.353, 3.358, 13.249], [6.688, 2.226, 10.616], [6.163, 3.412, 6.339], [1.375, 8.033, 5.336], [8.893, 1.192, 10.097], [7.154, 6.656, 10.1], [9.368, 10.474, 12.423], [8.824, 4.387, 7.158], [2.634, 3.866, 11.914], [5.18, 2.392, 11.19], [7.292, 1.156, 7.982], [1.193, 5.492, 10.408], [5.41, 6.345, 5.846], [3.962, 6.934, 9.804], [6.736, 7.254, 5.537], [10.326, 9.659, 9.903], [0.376, 8.959, 7.587], [8.032, 5.595, 7.837], [9.531, 3.603, 8.398], [0.558, 3.048, 8.42], [3.46, 4.846, 8.418], [6.916, 9.828, 6.135], [4.962, 2.986, 12.761], [6.572, 10.195, 10.08], [0.179, 8.973, 5.989], [4.008, 6.889, 5.152], [3.392, 2.081, 8.44], [5.607, 4.732, 5.522], [1.242, 4.071, 11.119], [7.649, 8.38, 6.328], [3.836, 6.4, 8.296], [9.908, 4.815, 6.017], [5.872, 1.86, 5.873], [9.988, 0.323, 10.936], [5.21, 6.528, 7.445], [1.499, 7.905, 9.909], [10.19, 5.498, 16.562], [7.77, 8.082, 7.938], [3.991, 7.332, 11.377], [9.651, 6.873, 9.511], [9.162, 8.438, 5.69], [3.307, 0.58, 7.818], [8.2, 6.833, 8.847], [10.033, 3.879, 16.716], [0.224, 5.797, 15.027], [0.934, 4.253, 5.911], [10.382, 6.993, 12.081], [4.21, 3.451, 8.704], [7.366, 1.059, 9.632], [4.496, 0.934, 11.158], [1.089, 9.189, 9.01], [5.501, 10.137, 11.338], [0.987, 2.714, 5.29], [4.55, 3.521, 10.269], [1.383, 4.032, 7.441], [1.86, 5.415, 5.278], [4.829, 0.07, 7.566], [1.164, 3.048, 9.882], [7.486, 4.737, 12.214], [2.594, 0.757, 6.363], [7.766, 3.491, 6.358], [5.442, 5.213, 17.872], [0.278, 0.039, 5.482], [2.464, 6.873, 5.749], [5.21, 6.335, 12.017], [0.528, 1.597, 7.671], [0.409, 6.89, 10.566], [1.073, 1.298, 6.142], [9.298, 9.005, 15.544], [2.467, 0.084, 16.512], [3.914, 4.295, 16.651], [2.764, 8.751, 23.427], [1.294, 8.754, 22.034], [2.384, 1.295, 19.233], [9.264, 8.762, 21.827], [2.766, 1.749, 23.427], [5.982, 1.019, 16.538], [0.521, 8.794, 18.06], [5.567, 7.015, 20.176], [1.618, 0.002, 23.848], [7.966, 8.401, 18.825], [2.765, 5.247, 23.425], [0.182, 3.5, 22.312], [3.005, 4.221, 18.68], [8.019, 5.252, 23.411], [4.063, 7.0, 23.797], [5.428, 7.001, 22.322], [5.762, 8.882, 19.372], [4.062, 0.0, 23.802], [4.439, 1.326, 15.23], [6.574, 10.139, 17.84], [7.006, 10.132, 15.356], [9.265, 1.751, 21.829], [8.953, 2.508, 14.102], [1.297, 5.25, 22.028], [5.426, 0.001, 22.324], [4.506, 5.357, 19.674], [1.709, 8.238, 15.596], [4.892, 2.141, 17.79], [0.114, 6.892, 20.159], [4.011, 8.755, 21.841], [5.627, 4.164, 15.55], [7.944, 5.027, 14.784], [5.166, 3.513, 20.231], [2.457, 2.773, 16.418], [6.54, 8.752, 22.028], [5.429, 3.5, 22.321], [1.294, 5.287, 19.497], [0.413, 3.5, 20.028], [6.542, 1.749, 22.035], [7.449, 2.299, 16.236], [0.184, 7.002, 22.31], [9.767, 8.598, 19.652], [9.315, 7.004, 23.78], [6.872, 10.499, 23.846], [8.017, 8.753, 23.413], [9.268, 5.253, 21.826], [7.679, 8.773, 16.73], [1.618, 3.501, 23.848], [9.314, 0.004, 23.79], [4.014, 1.748, 21.841], [3.28, 6.132, 16.334], [4.233, 1.815, 19.64], [10.426, 10.43, 20.204], [8.02, 1.75, 23.417], [0.18, 0.004, 22.314], [4.062, 3.497, 23.797], [9.443, 2.178, 16.049], [0.518, 1.598, 19.34], [6.542, 5.252, 22.027], [6.873, 3.505, 23.842], [1.621, 6.999, 23.843], [2.822, 6.572, 19.54], [9.313, 3.503, 23.782], [0.565, 9.687, 16.25], [4.014, 5.247, 21.841], [6.919, 5.554, 16.433], [1.296, 1.752, 22.032], [6.874, 7.003, 23.841], [5.254, 0.143, 20.168], [6.948, 3.36, 14.041], [6.886, 6.263, 11.764], [0.486, 0.989, 15.131], [2.742, 1.409, 15.513], [0.102, 3.909, 12.284], [8.792, 6.195, 17.036], [0.823, 1.077, 11.349], [7.72, 7.315, 12.809], [6.325, 10.278, 12.691], [2.267, 6.511, 14.426], [0.279, 1.84, 13.14], [3.262, 4.452, 14.414], [4.343, 8.629, 18.162], [4.588, 8.827, 11.344], [2.472, 2.035, 13.719], [2.864, 7.105, 12.478], [7.962, 9.415, 13.529], [6.492, 7.399, 16.067], [0.836, 5.9, 17.655], [10.125, 1.03, 17.609], [2.582, 7.689, 17.641], [9.448, 5.513, 13.264]]}, "structure_after_r2SCAN": {"cell_angstrom": [10.5, 10.5, 29.0], "elements": "O O Si O Si O Si O O O O Si O Si O O Si O O O O O O Si O O O O Si O O O Si Si Si O O Si O O Si O Si O O Si Si O O Si O Si Si O Si Si O O O O O O O O O O O Si O O Si Si O O Hf Hf O O O Hf Hf O O O O Hf Hf O Hf O Hf Hf O O O O O O O Hf Hf O O O O O O O O O Hf Hf O O O Hf Hf O O Hf O Hf O O O O Hf O Hf Hf O Hf Hf O O O O O Hf O Hf O O O Lu V O V O O O O O Lu Lu O O O O O Lu O O O Lu Lu", "tags": "0000110011101101010100000011000010000101101100111010111101000110010010101112212211121221222121112122111121111221121212222122211122211222121212211111111111111111111111", "positions_angstrom": [[2.664, 7.051, 7.369], [5.564, 3.476, 7.84], [6.219, 0.589, 6.87], [2.446, 10.055, 8.78], [3.505, 3.448, 13.206], [6.787, 2.251, 10.589], [6.163, 3.412, 6.339], [1.375, 8.033, 5.336], [8.988, 1.222, 10.047], [7.25, 6.702, 10.133], [9.45, 10.571, 12.416], [8.824, 4.387, 7.158], [2.769, 3.949, 11.871], [5.288, 2.403, 11.176], [7.292, 1.156, 7.982], [1.275, 5.509, 10.356], [5.41, 6.345, 5.846], [4.004, 6.945, 9.796], [6.736, 7.254, 5.537], [10.328, 9.629, 9.92], [0.376, 8.959, 7.587], [8.032, 5.595, 7.837], [9.531, 3.603, 8.398], [0.558, 3.048, 8.42], [3.46, 4.846, 8.418], [6.916, 9.828, 6.135], [5.094, 3.039, 12.727], [6.684, 10.205, 10.092], [0.179, 8.973, 5.989], [4.008, 6.889, 5.152], [3.392, 2.081, 8.44], [5.607, 4.732, 5.522], [1.369, 4.101, 11.076], [7.649, 8.38, 6.328], [3.836, 6.4, 8.296], [9.908, 4.815, 6.017], [5.872, 1.86, 5.873], [10.062, 0.349, 10.911], [5.21, 6.528, 7.445], [1.535, 7.915, 9.888], [10.391, 5.593, 16.559], [7.77, 8.082, 7.938], [4.089, 7.339, 11.366], [9.724, 6.847, 9.415], [9.162, 8.438, 5.69], [3.307, 0.58, 7.818], [8.238, 6.837, 8.833], [10.149, 3.987, 16.733], [0.42, 5.849, 15.013], [0.934, 4.253, 5.911], [10.391, 6.972, 12.01], [4.21, 3.451, 8.704], [7.449, 1.072, 9.619], [4.621, 0.937, 11.183], [1.092, 9.191, 9.007], [5.621, 10.135, 11.353], [0.987, 2.714, 5.29], [4.609, 3.497, 10.25], [1.383, 4.032, 7.441], [1.86, 5.415, 5.278], [4.829, 0.07, 7.566], [1.214, 3.061, 9.863], [7.621, 4.76, 12.213], [2.594, 0.757, 6.363], [7.766, 3.491, 6.358], [5.706, 5.279, 17.866], [0.278, 0.039, 5.482], [2.464, 6.873, 5.749], [5.294, 6.323, 12.0], [0.528, 1.597, 7.671], [0.447, 6.882, 10.507], [1.073, 1.298, 6.142], [9.506, 9.116, 15.528], [2.694, 0.158, 16.451], [4.148, 4.365, 16.678], [3.102, 8.861, 23.402], [1.631, 8.864, 22.008], [2.651, 1.419, 19.212], [9.602, 8.872, 21.801], [3.104, 1.859, 23.401], [6.176, 1.045, 16.512], [0.776, 8.901, 18.036], [5.868, 7.108, 20.154], [1.956, 0.112, 23.822], [8.238, 8.516, 18.827], [3.103, 5.357, 23.399], [0.519, 3.61, 22.286], [3.286, 4.299, 18.693], [8.356, 5.362, 23.386], [4.401, 7.11, 23.771], [5.766, 7.111, 22.296], [6.011, 8.993, 19.375], [4.4, 0.11, 23.777], [4.651, 1.44, 15.178], [6.807, 10.203, 17.822], [7.173, 10.15, 15.34], [9.602, 1.861, 21.804], [9.194, 2.678, 14.094], [1.634, 5.36, 22.003], [5.764, 0.111, 22.298], [4.791, 5.462, 19.669], [1.915, 8.312, 15.58], [5.14, 2.218, 17.76], [0.421, 7.016, 20.139], [4.348, 8.865, 21.816], [5.83, 4.266, 15.543], [8.116, 5.098, 14.773], [5.476, 3.617, 20.205], [2.681, 2.853, 16.402], [6.878, 8.862, 22.002], [5.767, 3.61, 22.295], [1.554, 5.388, 19.489], [0.716, 3.606, 20.023], [6.88, 1.859, 22.009], [7.644, 2.305, 16.156], [0.521, 7.111, 22.284], [10.041, 8.705, 19.65], [9.653, 7.114, 23.754], [7.21, 10.609, 23.82], [8.355, 8.862, 23.387], [9.606, 5.363, 21.801], [7.914, 8.829, 16.738], [1.956, 3.611, 23.822], [9.651, 0.114, 23.764], [4.352, 1.858, 21.815], [3.505, 6.2, 16.352], [4.508, 1.934, 19.628], [10.757, 10.517, 20.185], [8.358, 1.86, 23.392], [0.518, 0.114, 22.289], [4.4, 3.607, 23.771], [9.646, 2.264, 16.044], [0.787, 1.705, 19.338], [6.88, 5.362, 22.001], [7.211, 3.615, 23.817], [1.958, 7.108, 23.817], [3.098, 6.659, 19.503], [9.651, 3.613, 23.757], [0.786, 9.772, 16.226], [4.352, 5.357, 21.815], [7.139, 5.648, 16.426], [1.634, 1.862, 22.006], [7.212, 7.113, 23.815], [5.556, 0.274, 20.146], [7.116, 3.402, 14.071], [6.986, 6.279, 11.79], [0.676, 1.072, 15.114], [2.957, 1.501, 15.469], [0.262, 3.912, 12.255], [9.012, 6.362, 16.983], [0.932, 1.055, 11.287], [7.787, 7.338, 12.842], [6.452, 10.261, 12.7], [2.463, 6.567, 14.452], [0.435, 1.848, 13.105], [3.455, 4.536, 14.374], [4.577, 8.744, 18.176], [4.714, 8.823, 11.333], [2.633, 2.125, 13.686], [2.945, 7.141, 12.454], [8.113, 9.42, 13.54], [6.69, 7.482, 16.072], [1.047, 5.966, 17.646], [10.384, 1.151, 17.607], [2.82, 7.796, 17.637], [9.618, 5.457, 13.263]]}, "run_times": ["melt and quench of 2 cells with the learned potential PET-MAD, 64 runs (166 atoms): 2,154 to 5,784 s each on 4 vCPUs (AMD EPYC, Intel Xeon).", "r²SCAN relaxation, 128 runs (166 atoms): 105 to 1,331 s each on 16 vCPUs (AMD EPYC, Intel Xeon).", "HSE06 single point, 4 runs (166 atoms): 448 to 877 s each on 16 vCPUs (AMD EPYC, Intel Xeon)."]}